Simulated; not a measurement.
{"formula": "Mo3MnB4", "space_group": "Pm", "property": "electric field gradients and quadrupole couplings", "method": {"name": "r²SCAN", "program": "dft", "known_error": "In our tests on 74 crystals, none a known magnet or with a U, 83 quadrupole couplings lay typically 10% from the measured ones, but small ones can be far off, and in four salts with nearly degenerate d orbitals Fe's Mössbauer splittings were mostly 1.6 to 3 times too large."}, "notes": ["The gradients are for atoms at rest. Vzz is the tensor's principal value of largest size. A coupling is the size of eQVzz/h, for the isotope's tabulated quadrupole moment Q (Stone, IAEA, INDC(NDS)-0833, 2021). A site's number counts its element's sites in the structure's order.", "The gradients are those of the magnetic state, whose order, uneven filling of the orbitals or slight distortion can give a site a gradient or an asymmetry that the structure's symmetry forbids. Where it makes a site's atoms differ, the largest is given. An NQR line leaves out the hyperfine field of that order, which would split it.", "The remaining notes are on the crystal's structure and ground state.", "r²SCAN can give a metal moments that are too large, or that the real one lacks, and can choose the wrong order."], "caution": "Some of these results are doubtful; see the notes after them.", "structure": {"cell": {"a": 4.444, "b": 3.046, "c": 6.332, "beta": 110.67}, "sites": [["Mo", "1a", 0, 0, 0], ["Mo", "1a", -0.0019, 0, 0.4956], ["Mo", "1b", 0.4239, 0.5, 0.8531], ["Mn", "1b", 0.4232, 0.5, 0.3526], ["B", "1a", 0.5832, 0, 0.1479], ["B", "1a", 0.5854, 0, 0.6385], ["B", "1b", 0.8266, 0.5, 0.2072], ["B", "1b", 0.8291, 0.5, 0.7019]], "relaxed_in": "r²SCAN", "starting_structure": "a calculated one from the Materials Project"}, "values": {"sites": {"Mo1": {"Vzz_1e21_V_per_m2": 3.92, "asymmetry": 0.34, "isotope": "95Mo", "quadrupole_coupling_size_MHz": 2.09, "highest_NQR_line_MHz": 0.613}, "Mo2": {"Vzz_1e21_V_per_m2": 3.93, "asymmetry": 0.24, "isotope": "95Mo", "quadrupole_coupling_size_MHz": 2.09, "highest_NQR_line_MHz": 0.62}, "Mo3": {"Vzz_1e21_V_per_m2": -1.2, "asymmetry": 0.04, "isotope": "95Mo", "quadrupole_coupling_size_MHz": 0.638, "highest_NQR_line_MHz": 0.191}, "Mn": {"Vzz_1e21_V_per_m2": -0.87, "asymmetry": 0.65, "isotope": "55Mn", "quadrupole_coupling_size_MHz": 6.93, "highest_NQR_line_MHz": 1.94}, "B1": {"Vzz_1e21_V_per_m2": -0.24, "asymmetry": 0.32, "Vzz_axis": "at 70° to its shortest bond (to B)", "isotope": "11B", "quadrupole_coupling_size_MHz": 0.238, "highest_NQR_line_MHz": 0.121}, "B2": {"Vzz_1e21_V_per_m2": -0.33, "asymmetry": 0.22, "Vzz_axis": "at 69° to its shortest bond (to B)", "isotope": "11B", "quadrupole_coupling_size_MHz": 0.319, "highest_NQR_line_MHz": 0.161}, "B3": {"Vzz_1e21_V_per_m2": 0.37, "asymmetry": 0.97, "isotope": "11B", "quadrupole_coupling_size_MHz": 0.362, "highest_NQR_line_MHz": 0.207}, "B4": {"Vzz_1e21_V_per_m2": 0.35, "asymmetry": 0.96, "Vzz_axis": "at 62° to its shortest bond (to B)", "isotope": "11B", "quadrupole_coupling_size_MHz": 0.339, "highest_NQR_line_MHz": 0.194}}}, "ground_state": {"method": "r²SCAN", "program": "dft", "energy_above_hull_meV_per_atom": 31, "magnetic_order": "antiferromagnetic"}, "notes_on_the_results": {"notes": ["By Löwdin's projections, B2's p orbital along the axis of Vzz holds 0.93 electrons, and the two across it 0.87 each on average; B3's p orbital along the axis of Vzz holds 0.89 electrons, and the two across it 0.88 each on average; B4's p orbital along the axis of Vzz holds 0.88 electrons, and the two across it 0.88 each on average. These counts move charge from anions to cations, so they compare only between sites with like neighbours, and to about 0.03 electron. In our tests an imbalance of under 0.2 electron followed the gradient poorly.", "At Mo1, Mo2, Mo3 and Mn, a coarser mesh of k-points may change the gradient by up to a quarter, or by 0.04 × 10²¹ V/m² where it is small.", "Where the asymmetry is near 1, Vzz's sign and axis say little.", "The remaining notes are on the crystal's structure and ground state.", "Another structure of this formula, one built by analogy with a form of W₃MnB₄, in space group Pmm2, lies 20 meV per atom below the crystal."]}, "run_times": {"this_property": ["r²SCAN single point with electric field gradients, 2 runs (16 atoms, spin-polarised): 84 s (540 k-points) and 2.4 min (1,152 k-points) on 16 vCPUs (AMD EPYC).", "r²SCAN single point (16 atoms, 616 k-points, spin-polarised): 89 s on 16 vCPUs (AMD EPYC).", "Together these used 84 vCPU-minutes."]}}